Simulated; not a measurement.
{"formula": "FeRh4Al5", "space_group": "P4/mmm", "property": "plasma frequency and Fermi velocity", "method": {"name": "r²SCAN", "program": "The DFT code and BoltzTraP2 26.3.1", "known_error": "In our tests on 28 metals, its plasma frequencies missed the measured ones by 13% in the median and were mostly too high, most of all in the magnets Fe and FeSn, at 1.7 and 2.6 times the measured."}, "notes": ["BoltzTraP2 interpolated the bands from 225 irreducible k-points. The sums over the Fermi surface are at 300 K, without spin–orbit coupling. The plasma frequency is Drude's, unscreened. All electrons are taken to have one mean free path λ, which isn't calculated. Correlations that make electrons heavier are left out.", "These are the figures of the magnetic order that is given, and can change much with that order.", "The remaining notes are on the crystal's structure and ground state.", "r²SCAN puts the magnetic metals Cr, Fe and Co too low in energy beside many of their compounds, so one that has been made can seem unstable, most of all where that element is among its competing phases."], "caution": "The crystal's structure or ground state is in some doubt; see the notes after the results.", "values": {"plasma_frequency_eV": 4.0, "rms_fermi_velocity_1e5_m_per_s": 5.87, "resistivity_times_mean_free_path_1e-16_ohm_m2": 21.2, "lowest_plasma_frequency_eV": 3.34, "highest_plasma_frequency_eV": 4.29, "resistivity_times_mean_free_path_along_best_axis_1e-16_ohm_m2": 18.4, "resistivity_times_mean_free_path_along_worst_axis_1e-16_ohm_m2": 30.7}, "structure": {"cell": {"a": 2.952, "c": 14.735}, "sites": [["Fe", "1a", 0, 0, 0], ["Rh", "2g", 0, 0, 0.1962], ["Rh", "2g", 0, 0, 0.3987], ["Al", "1d", 0.5, 0.5, 0.5], ["Al", "2h", 0.5, 0.5, 0.0898], ["Al", "2h", 0.5, 0.5, 0.295]], "relaxed_in": "r²SCAN", "starting_structure": "a calculated one from the Open Quantum Materials Database"}, "ground_state": {"method": "r²SCAN", "program": "dft", "energy_above_hull_meV_per_atom": 10, "magnetic_order": "antiferromagnetic", "kind_of_order_is_decided_in_this_method": false}, "notes_on_the_results": {"notes": ["The plasma frequency is 4.29 eV in the ab plane and 3.34 along c, with a root mean square of 4.00. On their own k-mesh, these sums have 0.23 states per eV and atom at the Fermi level.", "The resistivity times λ is 18.4 × 10⁻¹⁶ Ω m² in the ab plane and 30.7 along c, with a harmonic mean of 21.2.", "The remaining notes are on the crystal's structure and ground state.", "The magnetic order is undecided, since the lowest states are too close to rank with confidence. DFT often gives a metal weak moments that the real one lacks, so this one's may not be real."]}, "run_times": {"this_property": ["r²SCAN single point with band energies, 5 runs (20 atoms, 432 k-points, spin-polarised): from 21 s (bands at 44 k-points) to 68 s (bands at 320 k-points) on 16 vCPUs (AMD EPYC), summing to 3.9 min.", "BoltzTraP2, band interpolation and Boltzmann transport, 3 runs (20 atoms, 32 bands): from 12 s (44 irreducible k-points) to 16 s (90 irreducible k-points) on 4 vCPUs (Intel Xeon), summing to 43 s.", "Together these used 66 vCPU-minutes."]}}